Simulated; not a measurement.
{"formula": "Sc2Co2Ge", "space_group": "C2/c", "property": "plasma frequency and Fermi velocity", "method": {"name": "r²SCAN", "program": "The DFT code and BoltzTraP2 26.3.1", "known_error": "In our tests on 28 metals, its plasma frequencies missed the measured ones by 13% in the median and were mostly too high, most of all in the magnets Fe and FeSn, at 1.7 and 2.6 times the measured."}, "notes": ["BoltzTraP2 interpolated the bands from 1784 irreducible k-points. The sums over the Fermi surface are at 300 K, without spin–orbit coupling. The plasma frequency is Drude's, unscreened. All electrons are taken to have one mean free path λ, which isn't calculated. Correlations that make electrons heavier are left out.", "These are the figures of the magnetic order that is given, and can change much with that order.", "The remaining notes are on the crystal's structure and ground state.", "r²SCAN puts the magnetic metals Cr, Fe and Co too low in energy beside many of their compounds, so one that has been made can seem unstable, most of all where that element is among its competing phases.", "r²SCAN can give a metal moments that are too large, or that the real one lacks, and can choose the wrong order."], "structure": {"cell": {"a": 8.787, "b": 5.069, "c": 7.259, "beta": 104.4}, "sites": [["Sc", "8f", 0.1482, 0.1505, 0.1474], ["Co", "8f", 0.1402, 0.3564, 0.5018], ["Ge", "4e", 0, 0.6492, 0.25]], "relaxed_in": "r²SCAN", "starting_structure": "a calculated one from the Alexandria database"}, "values": {"plasma_frequency_eV": 2.23, "rms_fermi_velocity_1e5_m_per_s": 2.86, "resistivity_times_mean_free_path_1e-16_ohm_m2": 30.5, "lowest_plasma_frequency_eV": 1.43, "highest_plasma_frequency_eV": 2.81, "resistivity_times_mean_free_path_along_best_axis_1e-16_ohm_m2": 20.3, "resistivity_times_mean_free_path_along_worst_axis_1e-16_ohm_m2": 58.3}, "ground_state": {"method": "r²SCAN", "program": "dft", "energy_above_hull_meV_per_atom": 103, "magnetic_order": "antiferromagnetic"}, "notes_on_the_results": {"notes": ["The plasma frequency is 2.81 eV at 3° from the normal to the ab plane, 2.24 along b and 1.43 at 3° from a, with a root mean square of 2.23. On their own k-mesh, these sums have 0.36 states per eV and atom at the Fermi level.", "The resistivity times λ is 20.3 × 10⁻¹⁶ Ω m² at 3° from the normal to the ab plane, 31.3 along b and 58.3 at 3° from a, with a harmonic mean of 30.5."]}, "run_times": {"this_property": ["r²SCAN single point with band energies, 7 runs (10 atoms, 576 k-points, spin-polarised): from 46 s (bands at 595 k-points) to 75 s (bands at 320 k-points) on 16 vCPUs (AMD EPYC), summing to 7.2 min.", "BoltzTraP2, band interpolation and Boltzmann transport, 3 runs (10 atoms, 12 bands): from 5 s (244 irreducible k-points) to 15 s (1,784 irreducible k-points) on 4 vCPUs (AMD EPYC), summing to 26 s.", "Together these used 2.0 vCPU-hours."]}}